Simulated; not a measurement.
{"formula": "Mn4Fe2SnSi", "space_group": "P-4m2", "property": "magnetic ground state among collinear orders", "method": {"name": "r²SCAN", "program": "dft", "known_error": "On metals of V to Ni other than oxides and halides in our tests, it told rightly whether a magnet has a net moment or is an antiferromagnet in 82 of 96, made strong magnets' net moments 14% too large on average, and gave moments to 13 of 22 that have no magnetic order. Its competing phases and elements may have used any of our builds. Put on one zero, their energies agreed within 0.13 meV per atom in nine of ten, but about one magnetic run in fifty ended in another state."}, "notes": ["The moments are spins alone, and a site's is that within a sphere whose radius is about 0.4 of its atom's shortest bond.", "A label such as Mn1 counts that element's sites, in the structure's order.", "The values with spin–orbit coupling rest on a further run, with no atom moved and the spins started along c. All the others leave it out.", "The polarisation is averaged over about 0.1 eV.", "Moments that are too large can reverse the polarisation's sign, as they do in iron.", "r²SCAN puts the magnetic metals Cr, Fe and Co too low in energy beside many of their compounds, so one that has been made can seem unstable, most of all where that element is among its competing phases.", "In our tests r²SCAN made most magnetic metals' net moments too large, a few by over half. A weak moment can be several times too large, and even a large one may not be real.", "r²SCAN's large moments on Mn made several metals' volumes over 5% too large in our tests."], "caution": "Some of these results are doubtful; see the notes after them.", "structure": {"cell": {"a": 3.876, "c": 7.384}, "sites": [["Mn", "1a", 0, 0, 0], ["Mn", "1c", 0.5, 0.5, 0.5], ["Mn", "2g", 0, 0.5, 0.2699], ["Fe", "2g", 0, 0.5, 0.7268], ["Sn", "1b", 0.5, 0.5, 0], ["Si", "1d", 0, 0, 0.5]], "relaxed_in": "r²SCAN", "starting_structure": "a calculated one from the Open Quantum Materials Database"}, "values": {"magnetic_order": "ferrimagnetic", "kind_of_order_is_decided_in_this_method": false, "net_moment_μB_per_formula_unit": 0.27, "magnetisation_T": 0.028, "site_moments_μB": {"Mn1": -3.62, "Mn2": 3.36, "Mn3": [3.44, -3.31], "Fe": [2.73, -2.43], "Sn": 0.05}, "spin_polarisation_at_fermi_level_percent": 16, "with_spin_orbit": {"sizes_of_spin_moments_μB": {"Mn": {"from": 3.3, "to": 3.63}, "Fe": {"from": 2.43, "to": 2.73}}, "net_spin_moment_μB_per_formula_unit": 0.27}, "without_it_on_the_same_k_points": {"sizes_of_spin_moments_μB": {"Mn": {"from": 3.3, "to": 3.63}, "Fe": {"from": 2.43, "to": 2.73}}, "net_spin_moment_μB_per_formula_unit": 0.27}, "list_of_orders": [{"order": "spins opposed in half of the Fe–Mn2 pairs at 2.56 Å and all of the Mn1–Mn3 pairs at 2.78 Å", "energy_meV_per_magnetic_atom": -73}, {"order": "the ground state's order (spins opposed in half of the Fe–Mn2 pairs at 2.56 Å and half of the Mn1–Mn3 pairs at 2.78 Å)", "energy_meV_per_magnetic_atom": -71}, {"order": "spins opposed in all of the Fe–Mn2 pairs at 2.56 Å and all of the Mn1–Mn3 pairs at 2.78 Å", "energy_meV_per_magnetic_atom": -64}, {"order": "parallel spins", "energy_meV_per_magnetic_atom": 0}, {"order": "Fe opposed to Mn (spins opposed in all of the Fe–Mn2 pairs at 2.56 Å and none of the Mn1–Mn3 pairs at 2.78 Å)", "energy_meV_per_magnetic_atom": 236}]}, "ground_state": {"method": "r²SCAN", "program": "dft", "energy_above_hull_meV_per_atom": 84}, "notes_on_the_results": {"notes": ["Another order lies about as low in the rougher runs, and the net moment is small, so the kind of order isn't decided.", "By their coarse meshes of k-points, the list's energies can be several meV off.", "The crystal's relaxation moved far from the starting structure.", "Spins are opposed in half of the Fe–Mn2 pairs at 2.56 Å and in half of the Mn2–Mn3 pairs at 2.58 Å.", "This is the lowest state found from 41 collinear starts. The list's distances and energies, per Mn or Fe atom, are from rougher runs with fewer k-points, on one structure close to the final one. With the two compared states relaxed and with the full k-points, this state lies 58 meV per Mn or Fe atom below parallel spins. The order that is lowest in the list ends 0.5 meV per Mn or Fe atom above this one. The list leaves out further states, from −55 up.", "By our own fit to the orders' energies, the couplings compete. So a non-collinear order, which this search leaves out, may be lower.", "In its magnetic order, a distortion strains the crystal by up to 2.7% and shifts atoms by up to 0.06 Å, which is averaged out in the structure that is given."]}}